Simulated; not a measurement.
{"formula": "C20H32CdN4O6S2", "space_group": "P-1", "property": "effective masses", "method": {"name": "r²SCAN+rVV10 without spin–orbit coupling or phonons, as the bare bands' conductivity masses, averaged over each edge's carriers at 300 K", "program": "The DFT code and BoltzTraP2 26.3.1"}, "notes": ["A carrier's mass is the harmonic mean over directions.", "The distance to the next band is the least at one k-point, among the states within 0.1 eV of the edge.", "A density-of-states mass gives the effective density of states at 300 K, and can lie under the conductivity mass where a band isn't parabolic.", "Values are capped at 50 mₑ. A heavier mass is only rough, and the interpolation's noise can make it far too light.", "Coordinates of k are in the reciprocal axes of the conventional cell.", "The remaining notes are on the crystal's structure and ground state.", "The gap in r²SCAN+rVV10 is typically 20 to 30% too narrow, by our tests."], "caution": "Some of these results are doubtful; see the notes after them.", "values": {"electron_mass_mₑ": 18, "electron_masses_by_direction_mₑ": {"at 2° from c": 6.9, "at 10° from a": "over 50", "at 7° from the normal to the ac plane": "over 50"}, "electron_density_of_states_mass_mₑ": 12, "effective_density_of_conduction_states_at_300_K_per_cm3": 9.8e+20, "conduction_bottom_at": "zone-boundary point k = (0.5, 0, 0.5)", "distance_to_the_next_conduction_band_eV": 0.62, "hole_mass_mₑ": 16, "hole_masses_by_direction_mₑ": {"at 2° from [01−1]": 7.0, "at 4° from [111]": 35, "at 26° from the normal to the bc plane": 46}, "hole_density_of_states_mass_mₑ": 12, "effective_density_of_valence_states_at_300_K_per_cm3": 1e+21, "valence_top_at": "near k = (0.08, 0.16, −0.17)", "distance_to_the_next_valence_band_eV": 0.24}, "structure": {"cell": {"a": 7.469, "b": 8.879, "c": 9.36, "alpha": 72.4, "beta": 84.32, "gamma": 71.44}, "sites": [["N", "2i", 0.0736, 0.2241, 0.8178], ["N", "2i", 0.1236, 1.0059, 0.2153], ["H", "2i", 0.0071, 0.404, 0.9325], ["H", "2i", 0.0052, 0.4867, 0.7342], ["H", "2i", 0.0391, 0.3135, 0.5812], ["H", "2i", 0.0288, 0.2608, 0.1914], ["H", "2i", 0.1193, 0.8506, 0.6983], ["H", "2i", 0.096, 0.1361, 0.3772], ["H", "2i", 0.168, 0.1018, 0.6543], ["H", "2i", 0.1817, 0.5889, 0.1723], ["H", "2i", 0.1648, 0.8433, 0.4366], ["H", "2i", 0.2137, 0.1983, 0.8365], ["H", "2i", 0.2534, 0.7521, 0.2903], ["H", "2i", 0.2578, 0.009, 0.1857], ["H", "2i", 0.3728, 0.5397, 0.9159], ["H", "2i", 0.39, 0.3838, 0.7421], ["H", "2i", 0.4007, 0.2616, 0.5993], ["H", "2i", 0.4073, 0.1125, 0.4181], ["Cd", "1a", 0, 0, 0], ["C", "2i", 0.03, 0.6089, 0.1718], ["C", "2i", 0.0272, 0.1454, 0.2752], ["C", "2i", 0.0456, 0.2008, 0.674], ["C", "2i", 0.1351, 0.8444, 0.3238], ["C", "2i", 0.4266, 0.5816, 0.8041], ["C", "2i", 0.4339, 0.4944, 0.7023], ["C", "2i", 0.4452, 0.3107, 0.4859], ["C", "2i", 0.4504, 0.2238, 0.3842], ["C", "2i", 0.4853, 0.7227, 0.7613], ["C", "2i", 0.4976, 0.546, 0.5546], ["O", "2i", 0.3135, 0.8193, 0.9859], ["O", "2i", 0.3426, 0.2541, 0.0229], ["O", "2i", 0.4695, 1.0017, 0.8046], ["S", "2i", 0.4819, 0.8316, 0.893]], "relaxed_in": "r²SCAN+rVV10", "starting_structure": "a measured one from the Crystallography Open Database"}, "ground_state": {"method": "r²SCAN+rVV10", "program": "dft", "energy_above_hull_meV_per_atom": 164, "magnetic_order": "none"}, "notes_on_the_results": {"notes": ["Electrons, whose edge lies at the zone-boundary point k = (0.5, 0, 0.5): 6.91 mₑ at 2° from c, 56 at 10° from a and 120 at 7° from the normal to the ac plane, with a harmonic mean of 17.5. Their density-of-states mass, with all bands and valleys, is 11.5 mₑ. At the edge's own wavevector, the next band lies 0.87 eV higher. Among the states within 0.1 eV of the edge, that vertical distance falls to about 0.62 eV.", "HSE06 puts the valence top at Γ, so the holes' masses may differ from these.", "The remaining notes are on the crystal's structure and ground state.", "Its volume ends 6% smaller than in the measured structure from which it began. The calculation leaves out thermal and zero-point expansion."], "on_the_method": {"known_error": "We have no test on bands as narrow as its electrons' and holes', whose masses depend strongly on the functional, and whose real carriers often hop as small polarons."}}, "run_times": {"this_property": ["r²SCAN+rVV10 single point with band energies, 5 runs (65 atoms, 18 k-points): from 11 s (bands at 2 k-points) to 55 s (bands at 320 k-points) on 16 vCPUs (AMD EPYC), summing to 3.0 min.", "BoltzTraP2, band interpolation and Boltzmann transport (65 atoms, 3 bands, 327 irreducible k-points): 3 s on 4 vCPUs (AMD EPYC).", "Together these used 48 vCPU-minutes."]}}